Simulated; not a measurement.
{"formula": "Ni5Ir2Zn", "space_group": "Fmm2", "property": "Bader charges", "method": {"name": "r²SCAN, with Bader's analysis of the density", "program": "our DFT code", "known_error": "In our tests on over 100 crystals, our DFT code's and VASP's mean charges of an element differed by 0.01 e in the median, and by about 0.3 e at most, in perchlorates, where our DFT code's match a calculation with all the electrons."}, "notes": ["A Bader charge is not an oxidation state: in a salt it's usually smaller, and in an alloy it also counts how the atoms share the space.", "Our own script averages the atoms' charges, and gives any maximum of the density on a bond between two like atoms of a non-metal or metalloid to those atoms.", "Electrons between the atoms, as in an electride, count as an atom's unless the density has a maximum there.", "The values leave out spin–orbit coupling.", "The remaining notes are on the crystal's structure and ground state.", "r²SCAN can give a metal moments that are too large, or that the real one lacks, and can choose the wrong order."], "values": {"mean_charges_e": {"Ni": 0.11, "Ir": -0.5, "Zn": 0.46}, "mean_basin_volumes_Å3": {"Ni": 10.6, "Ir": 16.0, "Zn": 10.4}}, "structure": {"cell": {"a": 5.186, "b": 8.345, "c": 8.788}, "sites": [["Ni", "4a", 0, 0, 0], ["Ni", "8b", 0.25, 0.25, 0.0804], ["Ni", "8d", 0.2459, 0, 0.2492], ["Ir", "8c", 0, 0.2453, 0.8284], ["Zn", "4a", 0, 0, 0.5051]], "relaxed_in": "r²SCAN", "starting_structure": "a calculated one from the Alexandria database"}, "ground_state": {"method": "r²SCAN", "program": "our DFT code", "energy_above_hull_meV_per_atom": 39, "magnetic_order": "ferromagnetic"}, "run_times": {"this_property": ["Our DFT code, r²SCAN single point with Bader charges (8 atoms, 10×10×10 k-mesh, spin-polarised): 74 s on 16 vCPUs (AMD EPYC)."]}}